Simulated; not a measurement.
{"formula": "CsRbZrF6", "space_group": "P-31c", "property": "band gap", "method": {"name": "HSE06, without phonons or spin–orbit coupling, but for the values that name the coupling", "program": "dft"}, "structure": {"cell": {"a": 6.77, "c": 10.513}, "sites": [["Cs", "2b", 0, 0, 0], ["Rb", "2c", "1/3", "2/3", 0.25], ["Zr", "2d", "2/3", "1/3", 0.25], ["F", "12i", 0.0837, 0.4211, 0.6431]], "relaxed_in": "r²SCAN", "starting_structure": "a calculated one from the Alexandria database"}, "values": {"band_gap_eV": 8.79, "gap_type": "direct", "valence_top_at": "Γ", "conduction_bottom_at": "Γ", "least_direct_gap_eV": 8.79, "band_gap_with_spin_orbit_eV": 8.78}, "ground_state": {"method": "r²SCAN", "program": "dft", "energy_above_hull_meV_per_atom": 43, "band_gap_eV": 7.53, "magnetic_order": "none"}, "notes_on_the_results": {"notes": ["The valence bands are as high at M, to within 0.01 eV.", "The gap with spin–orbit coupling is HSE06's, less the 0.01 eV that the coupling takes from the gap in r²SCAN on this structure."], "on_the_method": {"known_error": "In our tests on 19 halides to which it gave over 6 eV, HSE06 was 2 eV narrower than the measured gap on average."}}, "run_times": {"this_property": ["HSE06 single point with band energies (18 atoms, 18 k-points, bands at 2 k-points): 27 s on 16 vCPUs (Intel Xeon).", "r²SCAN+SOC single point with band energies (18 atoms, 24 k-points, with a search for the band edges over many further k-points): 21 s on 16 vCPUs (Intel Xeon).", "Together these used 13 vCPU-minutes.", "Of these, the runs added for a study of the band edges with spin–orbit coupling (methods run: r²SCAN+SOC) used 5.6 vCPU-minutes.", "A calculation may also rest on runs that weren't added for it."]}}